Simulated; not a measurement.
{"formula": "BeCdGe2As4", "space_group": "I-4", "property": "Seebeck coefficient against doping and temperature", "of": {"carriers": "holes"}, "method": {"name": "Boltzmann equation at a constant relaxation time, on HSE06's bands with spin–orbit coupling, as our own script fitted them to its levels and r²SCAN's", "program": "The DFT code and BoltzTraP2 26.3.1", "known_error": "In our tests on 16 doped crystals with gaps under 1 eV in r²SCAN, it missed 66 measured coefficients by 20 μV/K in the median, and nine in ten by under 70."}, "notes": ["BoltzTraP2 interpolated the bands from 269 k-points that symmetry leaves distinct, and misses further points near the edges by about 1 meV.", "Each mass is that of one parabolic band with as many holes and the same conductivity or Seebeck coefficient. Those are of the holes alone, and count the undoped crystal's own among them.", "The values without an axis are for grains of all orientations side by side.", "While one sign of carrier conducts, the coefficient depends on how the relaxation time changes with energy, and not on its length. The second set of values has scattering in proportion to the density of states, which in doped crystals missed measurements by more, nearly always falling short, and sometimes had the wrong sign.", "Doping only moves the Fermi level in the static crystal's bands, which is crude at 10²¹ per cm³. Phonon drag and polarons are left out, and whether the crystal can be so doped or so heated isn't calculated."], "caution": "Some of these results are doubtful; see the notes after them.", "values": {"net_doping_per_cm3": [1e+18, 1e+19, 1e+20, 1e+21], "seebeck_coefficient_microvolt_per_K": {"300 K": [365, 206, 101, 40], "600 K": [532, 341, 181, 78], "900 K": [578, 424, 244, 110]}, "seebeck_coefficient_with_scattering_by_density_of_states_microvolt_per_K": {"300 K": [235, 82, 44, 14], "600 K": [385, 201, 85, 28], "900 K": [421, 286, 131, 43]}, "seebeck_coefficient_by_axis_microvolt_per_K": {"a": {"300 K": [356, 200, 101, 40], "600 K": [527, 338, 180, 78], "900 K": [572, 422, 243, 111]}, "c": {"300 K": [391, 222, 101, 40], "600 K": [542, 349, 184, 77], "900 K": [592, 429, 246, 110]}}, "conductivity_over_relaxation_time_1e18_per_ohm_m_s": {"300 K": [0.081, 0.71, 6.0, 51], "600 K": [0.064, 0.62, 5.8, 51], "900 K": [0.061, 0.58, 5.6, 50]}, "conductivity_over_relaxation_time_by_axis_1e18_per_ohm_m_s": {"a": {"300 K": [0.09, 0.77, 6.2, 52], "600 K": [0.067, 0.66, 6.0, 52], "900 K": [0.063, 0.6, 5.8, 51]}, "c": {"300 K": [0.063, 0.6, 5.5, 49], "600 K": [0.056, 0.56, 5.4, 48], "900 K": [0.055, 0.53, 5.2, 47]}}, "undoped_seebeck_coefficient_microvolt_per_K": {"600 K": -234, "900 K": -153}, "undoped_seebeck_coefficient_with_scattering_by_density_of_states_microvolt_per_K": {"600 K": -320, "900 K": -293}, "undoped_seebeck_coefficient_by_axis_microvolt_per_K": {"a": {"600 K": -264, "900 K": -189}, "c": {"600 K": -154, "900 K": -52}}, "undoped_conductivity_over_relaxation_time_1e18_per_ohm_m_s": {"600 K": 0.0005, "900 K": 0.02}, "undoped_conductivity_over_relaxation_time_by_axis_1e18_per_ohm_m_s": {"a": {"600 K": 0.00055, "900 K": 0.022}, "c": {"600 K": 0.00041, "900 K": 0.016}}, "undoped_carriers_of_each_sign_per_cm3": {"600 K": 2900000000000000.0, "900 K": 1.3e+17}, "fermi_level_below_the_valence_band_top_eV": {"300 K": [-0.03, 0.04, 0.15, 0.41], "600 K": [-0.15, -0.03, 0.12, 0.4], "900 K": [-0.31, -0.13, 0.07, 0.38]}, "conductivity_mass_in_electron_masses": {"300 K": [0.35, 0.4, 0.47, 0.55], "600 K": [0.44, 0.45, 0.49, 0.56], "900 K": [0.49, 0.49, 0.51, 0.57]}, "seebeck_mass_in_electron_masses": {"300 K": [0.37, 0.47, 0.79, 1.3], "600 K": [0.67, 0.71, 0.88, 1.3], "900 K": [0.89, 0.9, 1.0, 1.4]}, "highest_power_factor_over_relaxation_time_1e10_W_per_m_K2_s": {"300 K": 8.2, "600 K": 31, "900 K": 61}, "doping_at_that_power_factor_per_cm3": {"300 K": 1e+21, "600 K": 1e+21, "900 K": 1e+21}, "seebeck_coefficient_at_that_power_factor_microvolt_per_K": {"300 K": 40, "600 K": 78, "900 K": 110}, "with_a_coefficient_of_at_least_100_microvolt_per_K": {"highest_power_factor_over_relaxation_time_1e10_W_per_m_K2_s": {"300 K": 6.1, "600 K": 27}, "doping_at_that_power_factor_per_cm3": {"300 K": 1e+20, "600 K": 5e+20}, "seebeck_coefficient_at_that_power_factor_microvolt_per_K": {"300 K": 101, "600 K": 101}}, "gap_of_these_bands_eV": 0.91}, "structure": {"cell": {"a": 5.66, "c": 11.203}, "sites": [["Be", "2a", 0, 0, 0], ["Cd", "2c", 0, 0.5, 0.25], ["Ge", "2b", 0, 0, 0.5], ["Ge", "2d", 0, 0.5, 0.75], ["As", "8g", 0.2254, 0.2497, 0.8849]], "relaxed_in": "r²SCAN", "starting_structure": "a calculated one from the Open Quantum Materials Database"}, "ground_state": {"method": "r²SCAN", "program": "dft", "energy_above_hull_meV_per_atom": 39, "magnetic_order": "none"}, "notes_on_the_results": {"notes": ["The bands are r²SCAN's, corrected by a fit to HSE06's own levels at 36 k-points. Near the edges the fit misses a point that is left out of it by about 4 meV, on average.", "The bands have a gap of 0.91 eV, against a gap of 0.54 eV in r²SCAN with spin–orbit coupling. HSE06 was made self-consistent on a thin k-mesh, which can widen a narrow gap by about 0.05 eV.", "Within 0.3 eV of their top, the valence bands have maxima at Γ (one valley) and at Γ (one valley, 0.10 eV lower).", "The undoped crystal's own electrons and holes change the coefficient by 10 μV/K or more up to 10¹⁸ per cm³ at 900 K, and the second set's often at heavier doping and lower temperature too. Those values hang on the gap, and on giving electrons and holes the same relaxation time.", "The undoped values hang on the gap, and the coefficient above all on the assumption that electrons and holes have the same relaxation time. At 600 K they hold only for a perfect crystal, since a real one's defects can outnumber so few carriers. At 300 K the gap is too wide for the sums to give them.", "The highest power factor is sought among the dopings of 10¹⁷ to 10²¹ per cm³ that give the coefficient the carriers' own sign, and leave the Fermi level within 0.5 eV of the gap. At 300, 600 and 900 K it is still rising at one of those limits. At 300 and 600 K its coefficient is under 100 μV/K in size, so the carriers' own conduction of heat would leave a poor thermoelectric.", "The remaining notes are on the crystal's structure and ground state.", "At its size, the gap in r²SCAN is typically 20 to 40% too narrow, by our tests, and can be under half the real one."]}, "run_times": {"this_property": ["r²SCAN+SOC single point with band energies, 7 runs (8 atoms, 5×5×5 k-mesh): from 9 s (bands at 4 k-points) to 36 s (bands at 128 k-points) on 16 vCPUs, summing to 2.1 min.", "Gaussian-process model of a hybrid's correction to the bands, 3 runs: 2 s each on 4 vCPUs (AMD EPYC), summing to 6 s.", "HSE06+SOC single point with band energies, 2 runs (8 atoms, 3×3×3 k-mesh, light settings): 90 s (bands at 12 k-points) and 1.9 min (bands at 18 k-points) on 16 vCPUs (AMD EPYC).", "BoltzTraP2, band interpolation and Boltzmann transport (8 atoms, 14 bands, 269 irreducible k-points): 15 s on 4 vCPUs (AMD EPYC).", "BoltzTraP2, band interpolation and search for valleys (8 atoms, 14 bands, 269 irreducible k-points): 13 s on 4 vCPUs (AMD EPYC).", "Together these used 90 vCPU-minutes."]}}